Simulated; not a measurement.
{"formula": "AgMgAsO4", "space_group": "I-4", "property": "refractive index and optical absorption", "method": {"name": "r²SCAN by independent particles, moved to HSE06's gap, without excitons, local fields, phonons or spin–orbit coupling", "program": "dft", "known_error": "In our tests on 54 crystals with direct gaps over 1.2 eV, it missed the refractive index measured below the gap by 3% on average, while Abbe numbers were about a quarter too high, and absorption near the edge was often only half the measured."}, "notes": ["The onsets share the error of HSE06's gap. In our tests on 80 compounds of Cu or Ag, HSE06 missed the measured gap by 0.35 eV on average, and was usually too narrow.", "The remaining notes are on the crystal's structure and ground state.", "r²SCAN puts Cu's and Ag's filled d levels too high, so such a compound's gap is typically 0.8 to 1.5 eV too narrow, and can close."], "caution": "Some of these results are doubtful; see the notes after them.", "values": {"refractive_index_at_long_wavelengths": 1.67, "electronic_permittivity": 2.8, "refractive_index_at_589_nm": 1.7, "refractive_index_at_589_nm_by_polarisation": {"across c": 1.7, "along c": 1.69}, "birefringence_at_long_wavelengths": 0.008, "birefringence_at_589_nm": 0.008, "abbe_number": 41, "onset_of_direct_absorption_at_1_per_μm_eV": 4.16, "onset_above_band_gap_eV": 0.64, "onset_of_direct_absorption_at_10_per_μm_eV": 6.31, "direct_absorption_at_589_nm_per_μm": 0, "efficiency_of_an_ideal_solar_cell_0.5_μm_thick_by_direct_absorption_percent": 0.1}, "structure": {"cell": {"a": 5.25, "c": 7.857}, "sites": [["Ag", "2a", 0, 0, 0], ["Mg", "2b", 0, 0, 0.5], ["As", "2c", 0, 0.5, 0.25], ["O", "8g", 0.1494, 0.2806, 0.3713]], "relaxed_in": "r²SCAN", "starting_structure": "a calculated one from the Alexandria database"}, "ground_state": {"method": "r²SCAN", "program": "dft", "energy_above_hull_meV_per_atom": 55, "magnetic_order": "none"}, "notes_on_the_results": {"notes": ["Every transition is moved up by 1.37 eV, which makes the least direct gap 3.86 eV, as in HSE06. The band gap in HSE06 is 3.52 eV, and without phonons nothing is absorbed between the two.", "The transition across r²SCAN's least direct gap, at Γ, is weak: its Kane energy 2|p|²/m is 0.26 eV, as a mean over polarisations (0.00 across c and 0.79 along c). The first transition at that point whose mean Kane energy is 1 eV or more lies 2.09 eV higher.", "Direct absorption that is under 1 per μm, but can still matter in a thick piece, begins at the least direct gap of 3.86 eV.", "Some polarisation reaches 1 per μm at 3.88 eV, and at 4.22 eV all of them do, a spread of 0.34 eV. By axis, it is first reached at 4.22 eV across c and 3.88 eV along c.", "Up to 11 eV, the mean ε₂, smoothed, has peaks of 2.9 at 9.7 eV and 2.7 at 10.4 eV.", "Spin–orbit coupling, which is left out, narrows the band gap by 0.07 eV, and may move the onsets by as much."]}, "run_times": {"this_property": ["HSE06 single point with band energies (7 atoms, 5×5×5 k-mesh, bands at 5 k-points): 23 s on 16 vCPUs (AMD EPYC).", "r²SCAN single point with independent-particle optics, 2 runs (7 atoms, 144 k-points): 13 s (1 k-point for the optics, 11 empty bands) and 3.2 min (24 empty bands) on 4 vCPUs (AMD EPYC).", "Together these used 20 vCPU-minutes."]}}